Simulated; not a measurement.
{"material": "amorphous Hf₀.₉B₀.₁O₁.₉₅ on Si", "family": "amorphous insulators on silicon, germanium and other cubic channels", "design": {"channel": "Si", "host": "Hf", "guest": "B", "share": 0.1, "nitrogen": 0}, "what": "one cell of amorphous Hf₀.₉B₀.₁O₁.₉₅", "formula": "Hf31B4O68", "method": "Quenched from the melt with the learned potential PET-MAD, which also gave the vibrations, and relaxed with its cell in r²SCAN (our DFT code). The gap with vibrations is from one snapshot, so its difference from the gap at rest is noisy. A gap is at Γ. It passes over one filled level for every 20 anions, and up to as many empty ones that are spread over fewer than ten atoms. The optical permittivity is from r²SCAN in VASP.", "check_against_measurements": {"summary": "This method failed its check, against internal photoemission from one group on 12 channels and photoemission from seven groups on silicon. Between channels, a change in the insulator's conduction edge over the channel's valence edge was 0.68 eV off (root mean square), where 0.5 was allowed and predicting no change gives 0.70. A change of insulator was 0.69 eV off for electrons, against 0.64, and 0.87 for holes, against 0.92. Without silica, both were about twice as far off as predicting no change. Against internal photoemission, the conduction edges of insulators other than silica lay 0.5 eV too low on silicon, on average, and 0.5 eV too high on germanium. Barriers for holes were 0.7 eV too high on average, and Al₂O₃'s and HfO₂'s on silicon 0.9 to 2.3 eV too high. Nine of the alloy channels weren't compared, SiGe among them. The channel's gap, which the barrier for electrons subtracts, is unchecked, as are the density, the permittivity and the bonds.", "properties": {}}, "caveats": ["By our own rule, a cell is partly crystallised if its cations' strongest Bragg peak is over half a perfect crystal's. Glassy ones have 0.15 to 0.4 of it, and some lie between.", "The hybrid's gaps of these glasses can miss those of real films by about 2 eV either way. Silica's is 9.9 eV against a measured 8.9 (Afanas'ev and Stesmans, 2000)."], "quench_ps": 14.1, "partly_crystallised": false, "density_g_cm3": 7.876, "optical_permittivity_zz": 3.715, "gap_ev": {"r2scan": 4.786, "hse06": 5.878, "dielectric_dependent_pbe0": 6.82, "dielectric_dependent_pbe0_with_vibrations": 6.366}, "cations": {"B": {"anions_around": 3.0, "median_bond_angstrom": 1.372}, "Hf": {"anions_around": 6.258, "median_bond_angstrom": 2.096}}, "largest_force_left_ev_angstrom": 0.028, "structure_from_learned_potential": {"lattice_angstrom": [[11.217, 0.0, 0.0], [0.0, 11.217, 0.0], [0.0, 0.0, 11.217]], "sites_fractional": [["O", 0.8868, 0.2916, 0.9414], ["Hf", 0.6864, 0.0332, 0.6849], ["Hf", 0.677, 0.5414, 0.2825], ["Hf", 0.6746, 0.5937, 0.9569], ["O", 0.2646, 0.3134, 0.0882], ["O", 0.778, 0.4653, 0.8961], ["O", 0.9991, 0.5758, 0.1033], ["Hf", 0.8976, 0.7295, 0.1502], ["Hf", 0.1183, 0.6027, 0.9719], ["Hf", 0.3844, 0.406, 0.9893], ["O", 0.2908, 0.96, 0.3059], ["O", 0.0781, 0.3912, 0.2589], ["Hf", 0.1491, 0.9098, 0.8992], ["Hf", 0.7209, 0.2832, 0.8593], ["O", 0.1679, 0.1142, 0.8917], ["O", 0.7034, 0.707, 0.8221], ["O", 0.0413, 0.2541, 0.7536], ["O", 0.7217, 0.0641, 0.3248], ["Hf", 0.7117, 0.4432, 0.5907], ["O", 0.3247, 0.1795, 0.6513], ["Hf", 0.7315, 0.8811, 0.3477], ["B", 0.7715, 0.3326, 0.2209], ["O", 0.3854, 0.1102, 0.0998], ["O", 0.817, 0.0548, 0.5594], ["O", 0.2056, 0.777, 0.4896], ["O", 0.0476, 0.0853, 0.5849], ["O", 0.6649, 0.2089, 0.0107], ["Hf", 0.9828, 0.3751, 0.1176], ["O", 0.8564, 0.3799, 0.6842], ["Hf", 0.9628, 0.4106, 0.8258], ["O", 0.8141, 0.8989, 0.186], ["O", 0.8211, 0.1552, 0.7672], ["Hf", 0.4002, 0.87, 0.7603], ["O", 0.7975, 0.8891, 0.7275], ["O", 0.2526, 0.6716, 0.0726], ["O", 0.4917, 0.7206, 0.7856], ["O", 0.7734, 0.2855, 0.5037], ["Hf", 0.2002, 0.1384, 0.0736], ["O", 0.7952, 0.6128, 0.6497], ["O", 0.3967, 0.8277, 0.1016], ["O", 0.4863, 0.1629, 0.3147], ["O", 0.0437, 0.3298, 0.5127], ["Hf", 0.9426, 0.9355, 0.6179], ["O", 0.2263, 0.1613, 0.2615], ["O", 0.5211, 0.5586, 0.3574], ["O", 0.5553, 0.9014, 0.6619], ["B", 0.2088, 0.0522, 0.3135], ["O", 0.4278, 0.2698, 0.8873], ["O", 0.671, 0.3426, 0.2891], ["B", 0.2528, 0.685, 0.55], ["O", 0.0355, 0.1991, 0.0704], ["O", 0.5776, 0.1302, 0.5705], ["Hf", 0.1075, 0.8493, 0.3606], ["O", 0.003, 0.5805, 0.8145], ["O", 0.7679, 0.528, 0.4422], ["O", 0.6218, 0.3679, 0.734], ["O", 0.3071, 0.6981, 0.66], ["O", 0.6491, 0.617, 0.1269], ["O", 0.8577, 0.0339, 0.9925], ["Hf", 0.8792, 0.6726, 0.4933], ["O", 0.2969, 0.7984, 0.912], ["O", 0.4734, 0.3867, 0.1394], ["O", 0.0221, 0.5896, 0.4335], ["O", 0.5941, 0.1474, 0.7952], ["O", 0.5535, 0.5794, 0.6059], ["Hf", 0.7593, 0.0711, 0.1306], ["Hf", 0.4501, 0.9559, 0.207], ["Hf", 0.1751, 0.118, 0.7074], ["Hf", 0.9216, 0.2281, 0.5931], ["O", 0.043, 0.7692, 0.9198], ["O", 0.9448, 0.8537, 0.4419], ["Hf", 0.3737, 0.2804, 0.2418], ["Hf", 0.4004, 0.5685, 0.7633], ["O", 0.1632, 0.9646, 0.0634], ["Hf", 0.4818, 0.2581, 0.6773], ["O", 0.5925, 0.0117, 0.0993], ["Hf", 0.9672, 0.1325, 0.9037], ["O", 0.8343, 0.2348, 0.1892], ["O", 0.818, 0.4403, 0.1834], ["Hf", 0.5095, 0.1184, 0.9673], ["O", 0.0783, 0.4207, 0.9669], ["O", 0.4498, 0.9826, 0.8781], ["Hf", 0.1246, 0.4472, 0.4158], ["O", 0.512, 0.5181, 0.9075], ["O", 0.1006, 0.0246, 0.3578], ["O", 0.0129, 0.9842, 0.7914], ["O", 0.5469, 0.3474, 0.5107], ["O", 0.9718, 0.7596, 0.6459], ["O", 0.3872, 0.4219, 0.6621], ["Hf", 0.4278, 0.484, 0.4831], ["O", 0.5641, 0.871, 0.3102], ["O", 0.7242, 0.7914, 0.5071], ["O", 0.8012, 0.6968, 0.3024], ["Hf", 0.6349, 0.1972, 0.4128], ["Hf", 0.8874, 0.724, 0.8067], ["B", 0.3187, 0.7647, 0.0344], ["O", 0.0502, 0.7865, 0.2123], ["O", 0.2607, 0.5713, 0.4974], ["O", 0.2761, 0.5228, 0.8845], ["O", 0.831, 0.7051, 0.9873], ["O", 0.314, 0.3828, 0.3783], ["O", 0.2374, 0.9471, 0.7325], ["Hf", 0.6374, 0.7319, 0.6598]]}, "structure_after_r2scan": {"lattice_angstrom": [[11.075, -0.105, -0.209], [-0.105, 11.177, -0.27], [-0.209, -0.27, 11.363]], "sites_fractional": [["O", 0.9002, 0.3011, 0.9196], ["Hf", 0.6687, 0.0308, 0.679], ["Hf", 0.6811, 0.5452, 0.2846], ["Hf", 0.6594, 0.603, 0.9623], ["O", 0.2637, 0.3178, 0.0957], ["O", 0.7263, 0.4488, 0.945], ["O", 0.9768, 0.5765, 0.0999], ["Hf", 0.8725, 0.7289, 0.1527], ["Hf", 0.1073, 0.6099, 0.9871], ["Hf", 0.376, 0.4123, 0.9964], ["O", 0.2882, 0.9614, 0.302], ["O", 0.0723, 0.396, 0.2553], ["Hf", 0.1527, 0.9065, 0.8976], ["Hf", 0.7245, 0.2924, 0.8527], ["O", 0.168, 0.111, 0.89], ["O", 0.7057, 0.6654, 0.8081], ["O", 0.0656, 0.2505, 0.7399], ["O", 0.7381, 0.0794, 0.3216], ["Hf", 0.7224, 0.4473, 0.5937], ["O", 0.3231, 0.1779, 0.655], ["Hf", 0.746, 0.898, 0.3708], ["B", 0.7686, 0.3291, 0.2248], ["O", 0.388, 0.1207, 0.0935], ["O", 0.783, 0.0178, 0.5398], ["O", 0.2118, 0.7817, 0.4857], ["O", 0.0338, 0.0755, 0.5877], ["O", 0.6829, 0.1964, 0.9943], ["Hf", 0.9702, 0.3782, 0.1153], ["O", 0.866, 0.3763, 0.7026], ["Hf", 0.0108, 0.3986, 0.8233], ["O", 0.8106, 0.9, 0.2], ["O", 0.8239, 0.1401, 0.7556], ["Hf", 0.4032, 0.8642, 0.7601], ["O", 0.7779, 0.8781, 0.7311], ["O", 0.2602, 0.6739, 0.0705], ["O", 0.4932, 0.7141, 0.7744], ["O", 0.778, 0.281, 0.5122], ["Hf", 0.1967, 0.1421, 0.0711], ["O", 0.8132, 0.6068, 0.6441], ["O", 0.4059, 0.8351, 0.1057], ["O", 0.4843, 0.1526, 0.3099], ["O", 0.0481, 0.3334, 0.5121], ["Hf", 0.9244, 0.9291, 0.6247], ["O", 0.2284, 0.1615, 0.2558], ["O", 0.5192, 0.5545, 0.3461], ["O", 0.5429, 0.8939, 0.65], ["B", 0.2076, 0.0546, 0.307], ["O", 0.4291, 0.2785, 0.8987], ["O", 0.6702, 0.3304, 0.2926], ["B", 0.2522, 0.689, 0.5459], ["O", 0.0306, 0.2016, 0.0615], ["O", 0.5696, 0.13, 0.5638], ["Hf", 0.1081, 0.8549, 0.3603], ["O", 0.9912, 0.5722, 0.8278], ["O", 0.7716, 0.5184, 0.4395], ["O", 0.626, 0.3763, 0.7264], ["O", 0.2915, 0.6989, 0.6635], ["O", 0.6809, 0.6374, 0.1354], ["O", 0.8623, 0.022, 0.9957], ["Hf", 0.885, 0.6688, 0.4909], ["O", 0.3054, 0.7984, 0.9141], ["O", 0.4792, 0.3914, 0.1385], ["O", 0.0301, 0.5858, 0.4384], ["O", 0.5868, 0.1602, 0.7844], ["O", 0.5727, 0.5766, 0.5859], ["Hf", 0.7654, 0.0655, 0.1349], ["Hf", 0.4577, 0.9712, 0.2172], ["Hf", 0.1774, 0.1062, 0.7071], ["Hf", 0.9335, 0.2336, 0.5922], ["O", 0.045, 0.768, 0.9195], ["O", 0.9492, 0.855, 0.4483], ["Hf", 0.3816, 0.2818, 0.2364], ["Hf", 0.3748, 0.5716, 0.77], ["O", 0.1646, 0.9655, 0.0603], ["Hf", 0.4826, 0.2646, 0.6647], ["O", 0.5931, 0.0222, 0.1046], ["Hf", 0.9555, 0.1203, 0.9012], ["O", 0.8378, 0.2381, 0.1835], ["O", 0.8097, 0.4399, 0.1935], ["Hf", 0.5149, 0.1261, 0.9661], ["O", 0.0857, 0.4239, 0.9854], ["O", 0.4763, 0.9786, 0.8738], ["Hf", 0.1316, 0.4451, 0.4122], ["O", 0.4819, 0.5441, 0.9229], ["O", 0.0989, 0.0315, 0.353], ["O", 0.0093, 0.9762, 0.7924], ["O", 0.5438, 0.3447, 0.5041], ["O", 0.9732, 0.7633, 0.6523], ["O", 0.3897, 0.432, 0.6596], ["Hf", 0.4372, 0.4902, 0.4778], ["O", 0.5733, 0.8963, 0.3255], ["O", 0.7291, 0.7838, 0.5114], ["O", 0.8028, 0.6986, 0.3174], ["Hf", 0.6371, 0.1944, 0.4129], ["Hf", 0.8854, 0.716, 0.8068], ["B", 0.3274, 0.7691, 0.0359], ["O", 0.0373, 0.7818, 0.218], ["O", 0.2695, 0.5764, 0.4892], ["O", 0.2456, 0.5159, 0.8727], ["O", 0.821, 0.7236, 0.9811], ["O", 0.3158, 0.3809, 0.3731], ["O", 0.2402, 0.9408, 0.7368], ["Hf", 0.6416, 0.7322, 0.6578]]}, "run_times": ["r²SCAN and HSE06 on the channel's crystal in our DFT code (8 atoms): 26 s on 16 vCPUs (Intel Xeon).", "melt, quench and vibrations of the glass with PET-MAD, 6 runs (103 atoms): 1,745 to 2,161 s each on 4 vCPUs (AMD EPYC).", "r²SCAN relaxation of the glass in our DFT code, 6 runs (103 atoms): 133 to 695 s each on 16 vCPUs (AMD EPYC, Intel Xeon).", "levels of the glass in our DFT code, once with HSE06 and twice with dielectric-dependent PBE0, 6 runs (103 atoms): 471 to 980 s each on 16 vCPUs (AMD EPYC).", "melt and quench of the insulator on the channel with PET-MAD, 10 runs (216 atoms): 718 to 1,140 s each on 16 vCPUs (Intel Xeon).", "r²SCAN relaxation of the stack in our DFT code, 10 runs (216 atoms): 165 to 324 s each on 16 vCPUs (AMD EPYC, Intel Xeon)."]}